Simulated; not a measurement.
{"formula": "TiV4Cr", "space_group": "P4/mmm", "property": "a calculation that gave no result", "of": {"calculation": "magnetocrystalline anisotropy", "settings": {"functional": "r2SCAN", "self-consistent": false}}, "method": {"name": "magnetocrystalline anisotropy, for the crystal as relaxed in r²SCAN", "program": "dft"}, "notes": ["The remaining notes are on the crystal's structure and ground state.", "r²SCAN puts the magnetic metals Cr, Fe and Co too low in energy beside many of their compounds, so one that has been made can seem unstable, most of all where that element is among its competing phases.", "r²SCAN can give a metal moments that are too large, or that the real one lacks, and can choose the wrong order.", "r²SCAN's large moments on V made several metals' volumes over 5% too large in our tests."], "caution": "The crystal's structure or ground state is in some doubt; see the notes after the results.", "structure": {"cell": {"a": 3.016, "c": 9.298}, "sites": [["Ti", "1a", 0, 0, 0], ["V", "2g", 0, 0, 0.3494], ["V", "2h", 0.5, 0.5, 0.181], ["Cr", "1d", 0.5, 0.5, 0.5]], "relaxed_in": "r²SCAN", "starting_structure": "a calculated one from the Alexandria database"}, "ground_state": {"method": "r²SCAN", "program": "dft", "energy_above_hull_meV_per_atom": 35, "magnetic_order": "ferrimagnetic", "kind_of_order_is_decided_in_this_method": false}, "notes_on_the_results": {"notes": ["The anisotropy is not settled, since the spins' response to spin–orbit coupling comes out unstable. An unstable response may be the method's fault, or the calculated collinear order may be no minimum.", "The remaining notes are on the crystal's structure and ground state.", "The crystal's relaxation began in space group C2/m with 6 atoms in the primitive cell, and ended within 0.03 Å of the higher symmetry of space group P4/mmm.", "The magnetic order is undecided, since the lowest states are too close to rank with confidence."]}, "run_times": {"this_calculation": ["r²SCAN single point with force-theorem magnetic anisotropy, stopped by an error, 3 runs (12 atoms, 243 k-points, spin-polarised): 70 s to 2.5 min each on 16 vCPUs (AMD EPYC), summing to 4.8 min."]}}